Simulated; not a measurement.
{"formula": "NaLaCu2F8", "space_group": "I422", "property": "orbital make-up of the electronic states", "method": {"name": "r²SCAN+U (U = 3 eV on Cu), with Löwdin's projections of the states", "program": "our DFT code", "known_error": "In our tests on eleven compounds of Cr to Ni, VASP's U, which acts on other orbitals than our DFT code's, gave the d states 1 to 9 points more of the valence edge, in one made the lowest empty state another band's, and moved the d states' centre up by up to 0.4 eV and the anion's p down by up to 0.6 in the five where those were compared, while another choice of orbitals often changes a share by 10 to 60% of itself."}, "notes": ["Our DFT code projects the states on free atoms' orbitals, made orthogonal by Löwdin's method, and our own script averages over energy, so counts and shares are approximate.", "A shell's centre is the mean energy of the middle 80% of its filled states, over all its element's atoms, and its marks are the means around their 10% and 90% points. Its count includes its share of the bonds, so a formally empty shell has one too.", "What a shell has below the lowest energy that is counted, as in the 2s bands of N, O and F, is left out, so its count can be short.", "Energies are from the valence-band top, and states are counted down to −12 eV. A shell may have gaps between its marks, so its centre is a mean and needn't be a level. Weight in a distant band can pull a mark far out, and the centre too.", "The U lowers the filled states of the shell that it acts on and raises the empty ones, so these figures depend on its size.", "The shares of the highest filled and the lowest empty state are means over any states that are degenerate with them. Those within 0.3 eV can differ, since a flatter band nearby can outweigh that state.", "The rest of the states lies in shells that aren't named, such as most elements' outer s, or in no orbital, as between the atoms. Most metals' empty p shells aren't projected on, so their neighbours' counts and shares take in part of that weight.", "The d shell of La is wide enough to take in part of the neighbours' states, so its weight in the filled states can be too high.", "The f shell of La is empty in the free atom, so its count is mixed in from other states, and its weight in the filled states depends much on the projection.", "The remaining notes are on the crystal's structure and ground state.", "In our tests on five chlorides and bromides, the gap in r²SCAN with a U was up to 1.5 eV too narrow. We have tested no fluoride, whose gap may be several eV too narrow.", "r²SCAN+U can choose the wrong magnetic order, or give one to a crystal that really has none."], "caution": "The crystal's structure or ground state is in some doubt; see the notes after the results.", "values": {"filled_shells": {"La 5d": {"electrons_per_atom": 0.9, "centre_eV": -2.86, "lower_mark_eV": -4.3, "upper_mark_eV": -1.2}, "La 4f": {"electrons_per_atom": 0.2, "centre_eV": -2.08, "lower_mark_eV": -3.6, "upper_mark_eV": -0.8}, "Cu 3d": {"electrons_per_atom": 9.1, "centre_eV": -2.29, "lower_mark_eV": -4.5, "upper_mark_eV": -0.6}, "F 2p": {"electrons_per_atom": 5.6, "centre_eV": -2.16, "lower_mark_eV": -3.9, "upper_mark_eV": -0.8}}, "shares_within_0.3_eV_of_the_valence_band_top_percent": {"F 2p": 65, "Cu 3d": 31, "La 5d": 1, "the rest": 3}, "shares_within_0.3_eV_of_the_conduction_band_bottom_percent": {"Cu 3d": 76, "F 2p": 20, "La 5d": 1, "La 4f": 1, "the rest": 3}, "shares_of_the_highest_filled_state_percent": {"F 2p": 69, "Cu 3d": 29, "the rest": 2}, "shares_of_the_lowest_empty_state_percent": {"Cu 3d": 76, "F 2p": 18, "La 5d": 2, "La 4f": 1, "the rest": 3}}, "structure": {"cell": {"a": 5.492, "c": 10.569}, "sites": [["Na", "2a", 0, 0, 0], ["La", "2b", 0, 0, 0.5], ["Cu", "4d", 0, 0.5, 0.25], ["F", "16k", 0.175, 0.3235, 0.6255]], "relaxed_in": "r²SCAN+U (U = 3 eV on Cu)", "starting_structure": "a guess, made by putting other elements into another crystal's structure, and relaxing or resizing it with learned potentials"}, "ground_state": {"method": "r²SCAN+U", "program": "our DFT code", "energy_above_hull_meV_per_atom": 17, "magnetic_order": "antiferromagnetic"}, "notes_on_the_results": {"notes": ["The remaining notes are on the crystal's structure and ground state.", "The electrons with a U may settle in several states, and this is the lowest that a search found in this cell."]}, "run_times": {"this_property": ["Our DFT code, r²SCAN+U single point with density of states (24 atoms, 75 k-points, 600-point k-mesh for the density of states, spin-polarised): 3.3 min on 16 vCPUs (Intel Xeon)."]}}